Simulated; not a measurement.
{"film": "amorphous InGaZnO₄ of low density (5.53 g/cm³)", "defect": "one added O", "series": "Added O atoms in amorphous InGaZnO₄ of low density (5.53 g/cm³), from site to site", "method": "Plane-wave PAW DFT in our DFT code, at the one k-point (¼, ¼, ¼) and at the film's own fixed lattice. r²SCAN found the structures, with the middle of a smooth cutoff at 330 eV in the searches and then at 540 eV. HSE06, DD-PBE0 and HISS are single points at those structures, at 510 eV. DD-PBE0 has 1/ε∞ = 0.292 of exact exchange, by the film's calculated ε∞, and HISS is a double range-separated hybrid. An even number of electrons was relaxed without spin, and then tested for a lower magnetic state in r²SCAN, but in the hybrids only at a peroxide's saddles with a narrow gap. \"HSE06, relaxed\" is no single point, but has each structure converged again in HSE06. At each charge DFT relaxed starting structures about the site. Where a first round of those gave a form of the wanted sort, with an even number of electrons, a learned potential proposed more. The lowest form of that sort was taken, which needn't be the lowest in the cell. Where hops were searched, it then settled, step by step, into any lower minimum that it reaches with its charge kept, either over less than 0.2 eV or, if that minimum is no hop away, by a way no higher than its lowest hop. The film wasn't annealed about it. At −2 the added O is an oxide ion like the rest, and is taken to be the one that is left over when all O are matched to the perfect film's sites by the least movement. At 0 two O are bonded, as a peroxide. The first starts lay within about 3.5 Å of the chosen O, and were followed wherever they relaxed to. The charge −1, which has one hole within 4.2 Å of the added O, was searched from their forms. A single hole counts as trapped if two atoms have at least 0.45 of its spin in r²SCAN, by Hirshfeld's moments. r²SCAN tends to spread a hole, and to distort the film too little about it. It may find none where a hybrid would, and the hybrids' single points may bind one too weakly. That, or a missed form, would make the correlation energy U too low. So a hole was also relaxed in HSE06 directly, with the metals pushed back from one O near the defect, and the spin set there. It began from r²SCAN's lowest minimum, or from the form with no hole, and r²SCAN's starts may include its result. In \"HSE06, relaxed\", levels and comparisons between sites take the lower of the two forms, unless that hole went over 4.2 Å away. Where it's over 0.1 eV the lower, those comparisons leave out the other methods' values that involve this charge, as a film's means always do. They leave out those values in every method where HSE06's hole didn't stay at the defect, and r²SCAN's lies over 0.2 eV above one that spread or went elsewhere. A formation energy has the Fermi level at the same method's conduction edge, counts O from ½O₂ at rest, and has Kumagai and Oba's correction for a charge's images. A level (q/q′) is the Fermi level at which those charges' lowest forms tie. Unless they say otherwise, levels are counted from the same method's conduction edge in the perfect cell, with its atoms at rest, so a positive one is in the band. The valence edge is that cell's highest filled level, and a level under it means that the holes would rather be in the band. Two charges' forms may lie at different places, and what is calculated from both then includes the energy of that move. The edges are from a 2×2×2 mesh through Γ. Electrons that spread over more than a quarter of the atoms are the band's, and give no value. Atoms' charges and spins, lengths and harmonic wavenumbers are r²SCAN's, the last with all but the defect's own atoms held. A free energy adds the ideal gases, those atoms' modes and an O₂'s spin states, less the chosen O's three modes for each O of the film that those atoms include or replace, and no other change in the film's vibrations or edges. To see whether the glass itself had relaxed, each of r²SCAN's forms was undone and relaxed, which can miss a gain. A form one hop away wasn't, and may include one. It's the end of a hop that was recorded, and others may end lower. In, Ga and Zn count as bonded to O, F or N within 2.65, 2.35 and 2.5 Å, and to Cl within 0.35 more. Two anions are bonded within 2.1 Å, or 2.3 with Cl. A metal's count of O leaves out an added O₂. Its bond to O is broken or made if it passes that length by 0.15 Å on both sides. Coordinates are in Å from the middle of the defect's anions, or from the O that has most of a lone hole, as are a form's distances to the chosen site and to other forms. The film's change leaves out any atom that is added or taken out, with its bonds.", "film's_making": "The film is modelled by 8 cubic, periodic and stoichiometric cells of 168 atoms, with no surface and no hydrogen of their own. A learned potential cooled each from a melt, at 10 K/ps from 1,900 to 700 K, in a swollen box that it then released, which left it less dense, with wider voids. r²SCAN relaxed the cells to zero pressure, though a cube keeps a shear stress of about 1 GPa, and aged them: it put a vacancy (neutral, and +2) or a proton at each O, or a hydride beside each metal atom, relaxed, undid that and relaxed again, and kept any form that was over 0.04 eV lower with no O–O or metal–metal bond. A wider search can still find lower ones. A sputtered or ALD film isn't made so, and its structure may differ.", "known_errors": "At 30 sites of ten such defects in three compositions, r²SCAN's search was repeated with up to twice the starts and other random shakes. Of their 55 forms, 51 kept their energy within 0.05 eV. The other four differed by 0.3 to 0.5 eV (20 to 35% of r²SCAN's mean gap), two each way, so a search can miss a lower form. In cells four times as large, relaxed again in r²SCAN at the lower cutoff and with no new search, 55 formation energies moved by 0.13 eV, and 39 levels by 0.12 (root mean squares; both about 9% of that gap). Those of charged added O, of two holes and of two trapped electrons moved by up to 0.5. At the same structures, 16 r²SCAN levels differed in VASP by 0.04 eV, and 47 formation energies by 0.08 (root mean squares; 3 and 6% of that gap). From each method's conduction edge, 27 two-electron levels of added O, and of N, F or Cl in an O's place, lay on average 0.60 eV higher in r²SCAN than in the RPA with G₀W₀'s edge, and 0.42 higher in HSE06 (20 and 14% of G₀W₀'s gap). DD-PBE0's and HISS's differed from the RPA's by 2 and 4% of it (root mean squares).", "lab_check": "No energy or level of this defect in an amorphous film was compared with a measurement, so those and their trends with composition are unchecked. We found no sound measured energy of a peroxide of In, Ga or Zn. In crystals, the enthalpies of making Li₂O₂, SrO₂ and BaO₂ from their metals' oxides and O₂ were compared with measured ones, at 298 K and with r²SCAN's harmonic modes. HSE06's were too high by 0.29 eV for each added O (a root mean square; 49% of their size), which misses our bar of 0.2 eV, DD-PBE0's by 49%, HISS's by 41% and r²SCAN's by 27%. HSE06's changes between metals were off by 17% of the measured changes, within our bar of 50%. HSE06's gap of amorphous InGaZnO₄ is 21% under measured ones, and DD-PBE0's and HISS's are 8 to 9% over.", "cell": {"atoms": "In24 Ga24 Zn24 O96", "side_Å": 13.27, "film's_density_g/cm³": 5.53}, "site": "cell 6, site 164, an O that was chosen at random, apart from its cell's others", "cell's_gap_eV": {"r²SCAN": 1.4, "HSE06": 2.57, "DD-PBE0": 3.68, "HISS": 3.44, "HSE06, relaxed": 2.65}, "calculated_static_permittivity_in_the_correction": 11.0, "charges": [{"charge": "0", "starting_structures": "48", "it_is": "a peroxide ion", "bonds": ["O–O at 1.486 Å"], "its_anions": [{"atom": "O", "its_metals_(and_how_many_O_each_has)": "Zn at 2.00 Å (4 O), In at 2.16 Å (5 O)", "Bader_charge_e": -0.68}, {"atom": "O", "its_metals_(and_how_many_O_each_has)": "Zn at 2.06 Å (4 O), Zn at 2.11 Å (4 O), In at 2.28 Å (6 O)", "Bader_charge_e": -0.72}], "from_the_chosen_site_Å": 3.0, "film's_change": {"furthest_move": "Zn by 1.40 Å", "move_over_0.5_Å": "1 Zn and 2 O", "bonds_broken": "1 In–O and 3 Zn–O", "bonds_made": "1 In–O and 1 Zn–O"}, "atoms_within_3.5_Å_xyz": "O 0.61 0.40 0.15; O -0.61 -0.40 -0.15; Zn 0.07 -1.30 -1.87; Zn 0.74 0.76 2.11; Zn -0.45 -2.31 0.72; In -2.24 1.04 0.52; In 0.86 2.06 -1.22; O -1.16 1.44 2.32; O 2.03 0.60 -2.28; O 1.52 -2.62 0.72; O -0.78 3.02 -0.23; O 0.92 -0.90 2.91; O -1.02 -2.89 -1.16; O -0.87 -0.49 -3.30; O -2.71 1.58 -1.50; O 1.42 2.57 1.86", "its_own_atoms'_wavenumbers_cm⁻¹": [881, 492, 397, 332, 273, 201], "formation_energy_eV": {"r²SCAN": 0.64, "HSE06": 0.78, "DD-PBE0": 0.74, "HISS": 0.6, "HSE06, relaxed": 0.77}, "to_add_for_a_free_energy_eV": {"against": "0.2 bar of O₂"}}, {"charge": "−1", "starting_structures": "18, of which 12 trapped their charge on other atoms", "its_anions": [{"atom": "O", "its_metals_(and_how_many_O_each_has)": "Zn at 1.95 Å (5 O), In at 2.12 Å (7 O)", "Bader_charge_e": -0.89, "spin": 0.66}], "atoms_with_at_least_0.1_of_the_hole's_spin": [{"atom": "O", "its_metals_(and_how_many_O_each_has)": "Zn at 1.95 Å (5 O), In at 2.12 Å (7 O)", "Bader_charge_e": -0.89, "spin": 0.66, "is_the_defect's_own_atom": true}, {"atom": "O", "its_metals_(and_how_many_O_each_has)": "In at 2.17 Å (6 O), In at 2.20 Å (5 O), In at 2.22 Å (5 O), In at 2.44 Å (7 O), Zn at 2.47 Å (5 O)", "Bader_charge_e": -1.19, "spin": 0.23, "from_the_first_Å": 2.31, "is_the_defect's_own_atom": false}], "from_the_chosen_site_Å": 5.4, "film's_change": {"furthest_move": "O by 0.66 Å", "move_over_0.5_Å": "1 O", "bonds_made": "1 In–O"}, "atoms_within_3.5_Å_xyz": "O 0.00 0.00 0.00; Zn 1.02 -1.38 0.93; In 0.79 1.85 0.67; O -0.17 0.30 2.28; O -0.74 -0.89 -2.46; O 1.82 -2.01 -0.81; In 0.14 1.00 -2.72; O 0.23 2.60 -1.33; O -0.56 -2.56 1.51; O 2.85 1.11 0.12; Zn -1.67 2.52 -0.68; O -1.25 2.60 1.17; Ga -2.50 -0.56 -1.97; O -3.03 -1.19 -0.30; Ga -2.01 -2.57 0.39; O -2.34 1.25 -1.99; Zn 3.10 -0.38 -1.20; In -2.24 1.06 2.31", "formation_energy_eV": {"r²SCAN": 0.1, "HSE06": 0.28, "DD-PBE0": -0.19, "HISS": -0.14, "HSE06, relaxed": 0.25}, "of_which_the_images'_correction_in_r²SCAN_eV": 0.12, "the_hole_as_it_relaxed_in_HSE06_directly,_with_that_method's_lengths_and_spins": {"its_anions": [{"atom": "O", "its_metals_(and_how_many_O_each_has)": "Zn at 1.95 Å (4 O), In at 2.12 Å (7 O)", "spin": 0.72}], "atoms_with_at_least_0.1_of_the_hole's_spin": [{"atom": "O", "its_metals_(and_how_many_O_each_has)": "Zn at 1.95 Å (4 O), In at 2.12 Å (7 O)", "spin": 0.72, "is_the_defect's_own_atom": true}, {"atom": "O", "its_metals_(and_how_many_O_each_has)": "In at 2.16 Å (6 O), In at 2.19 Å (5 O), In at 2.20 Å (5 O), In at 2.43 Å (7 O)", "spin": 0.2, "from_the_first_Å": 2.28, "is_the_defect's_own_atom": false}], "from_the_chosen_site_Å": 5.41, "from_the_other_charges'_forms_Å": {"0": 3.0, "−2": 0.5}, "film's_change": {"furthest_move": "O by 0.67 Å", "move_over_0.5_Å": "1 O", "bonds_made": "1 In–O"}, "formation_energy_eV": {"HSE06, relaxed": 0.25}}}, {"charge": "−2", "starting_structures": "48", "it_is": "an oxide ion", "its_anions": [{"atom": "O", "its_metals_(and_how_many_O_each_has)": "Zn at 1.92 Å (4 O), In at 2.05 Å (6 O), In at 2.18 Å (6 O)", "Bader_charge_e": -1.28}], "from_the_chosen_site_Å": 5.01, "film's_change": {"furthest_move": "O by 1.10 Å", "move_over_0.5_Å": "6 O and 1 Ga", "bonds_broken": "1 In–O and 1 Ga–O", "bonds_made": "1 In–O and 1 Ga–O"}, "atoms_within_3.5_Å_xyz": "O 0.00 0.00 0.00; Zn 0.50 -1.47 1.12; In 0.50 1.61 1.17; In -0.11 0.79 -2.03; O -0.02 2.59 -0.78; O 1.54 -2.22 -0.44; O -1.08 -1.13 -2.27; O -0.44 0.24 2.77; Zn 2.72 -0.51 -0.78; O 2.71 0.96 0.58; O 1.88 0.11 -2.43; Zn -1.91 2.40 -0.19; O -2.56 1.10 -1.52; Ga -2.76 -0.72 -1.63; O -1.02 -2.55 1.84; O -1.55 2.48 1.68; In -0.04 -2.87 -1.85", "its_own_atoms'_wavenumbers_cm⁻¹": [557, 526, 229], "formation_energy_eV": {"r²SCAN": -0.96, "HSE06": -1.06, "DD-PBE0": -1.99, "HISS": -1.86, "HSE06, relaxed": -1.11}, "of_which_the_images'_correction_in_r²SCAN_eV": 0.39, "to_add_for_a_free_energy_eV": {"against": "0.2 bar of O₂"}}], "between_the_charges'_forms_in_r²SCAN_Å": {"0 and −1": 3.0, "0 and −2": 2.9, "−1 and −2": 0.5}, "levels_from_the_conduction_edge_eV": {"(0/−2)": {"r²SCAN": -0.8, "HSE06": -0.92, "DD-PBE0": -1.37, "HISS": -1.23, "HSE06, relaxed": -0.94}, "(0/−1)": {"r²SCAN": -0.54, "HSE06": -0.5, "DD-PBE0": -0.93, "HISS": -0.74, "HSE06, relaxed": -0.52}, "(−1/−2)": {"r²SCAN": -1.05, "HSE06": -1.34, "DD-PBE0": -1.8, "HISS": -1.72, "HSE06, relaxed": -1.36}}, "those_levels_over_the_valence_edge_eV": {"(0/−2)": {"r²SCAN": 0.6, "HSE06": 1.65, "DD-PBE0": 2.31, "HISS": 2.21, "HSE06, relaxed": 1.71}, "(0/−1)": {"r²SCAN": 0.85, "HSE06": 2.07, "DD-PBE0": 2.74, "HISS": 2.7, "HSE06, relaxed": 2.13}, "(−1/−2)": {"r²SCAN": 0.34, "HSE06": 1.23, "DD-PBE0": 1.88, "HISS": 1.72, "HSE06, relaxed": 1.28}}, "correlation_energy_U,_the_second_electron's_level_less_the_first's_eV": {"r²SCAN": -0.51, "HSE06": -0.84, "DD-PBE0": -0.87, "HISS": -0.98, "HSE06, relaxed": -0.85}, "stablest_of_these_charges_at_the_conduction_edge,_before_any_hop": {"r²SCAN": "−2", "HSE06": "−2", "DD-PBE0": "−2", "HISS": "−2", "HSE06, relaxed": "−2"}, "those_methods_agree_on_it": true, "notes": ["At charge −2, this is the form into which it settled while its hops were searched, 0.04 eV under the first search's lowest in r²SCAN.", "At charge 0, this is the form into which it settled while its hops were searched, 0.22 eV under the first search's lowest in r²SCAN.", "At charge −2, the film doesn't go back once the defect is undone, but in r²SCAN stays 0.24 eV over where it began."], "note_on_the_runs": "A run of rough relaxations has up to four, with the time of all and the steps of the longest.", "run_times": ["rough r²SCAN relaxations of a search, in our DFT code, 53 runs (168 to 169 atoms): 89 to 1,770 s each on 4 vCPUs (AMD EPYC, AMD EPYC 9755, Intel Xeon).", "relaxations with a learned potential, and not DFT, 2 runs (169 atoms): 7 to 8 s each on one shared H100.", "r²SCAN relaxation and single point, in our DFT code, 11 runs (168 to 169 atoms): 211 to 615 s each on 8 vCPUs (AMD EPYC, AMD EPYC 9755, Intel Xeon).", "single points in HSE06, DD-PBE0, HISS, with the search for lower states, in our DFT code, 6 runs (169 atoms): 40 to 148 s each on one H100.", "HSE06 relaxation and single point, in our DFT code, 8 runs (169 atoms): 22 to 75 s each on one H100.", "r²SCAN force constants by finite differences, in our DFT code, 5 runs (168 to 169 atoms): 239 to 1,247 s each on 8 vCPUs (AMD EPYC, AMD EPYC 9755, Intel Xeon).", "the molecule O₂ in each method, in our DFT code (2 atoms): 229 s on 8 vCPUs (AMD EPYC).", "rough r²SCAN relaxations of a search, in our DFT code (168 atoms): 55 s on 8 vCPUs (AMD EPYC).", "single points in HSE06, DD-PBE0, HISS, with the search for lower states, in our DFT code (168 atoms): 51 s on one H200.", "HSE06 relaxation and single point, in our DFT code (168 atoms): 20 s on one H200.", "single points in r²SCAN, HSE06, DD-PBE0, HISS, with the search for lower states, in our DFT code (168 atoms): 166 s on one H200.", "single points in HSE06, with the search for lower states, in our DFT code (168 atoms): 36 s on one H200."]}